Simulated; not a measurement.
{"formula": "NaVH3BP2O10", "space_group": "C2/c", "property": "Bader charges", "method": {"name": "r²SCAN+U (U = 1 eV on V), with Bader's analysis of the density", "program": "our DFT code", "known_error": "In our tests on over 100 crystals, our DFT code's and VASP's mean charges of an element differed by 0.01 e in the median, and by about 0.3 e at most, in perchlorates, where our DFT code's match a calculation with all the electrons."}, "notes": ["Sites are numbered by element in the order of the structure's list, and are given only where an element's atoms differ by 0.05 e or more.", "A Bader charge is not an oxidation state: in a salt it's usually smaller, and in an alloy it also counts how the atoms share the space.", "Our own script averages the atoms' charges, and gives any maximum of the density on a bond between two like atoms of a non-metal or metalloid to those atoms.", "The remaining notes are on the crystal's structure and ground state.", "In our tests on oxides, the gap in r²SCAN with a U missed measured ones by 0.5 eV on average, and was about as often too wide as too narrow.", "r²SCAN+U can choose the wrong magnetic order, or give one to a crystal that really has none."], "structure": {"cell": {"a": 10.396, "b": 8.25, "c": 9.13, "beta": 116.09}, "sites": [["Na", "4e", 0, 0.1338, 0.25], ["V", "4c", 0.25, 0.25, 0], ["H", "4d", 0.25, 0.25, 0.5], ["H", "8f", -0.0146, 0.3251, 0.9233], ["B", "4e", 0, 0.5263, 0.25], ["P", "8f", 0.2217, 0.0687, 0.6758], ["O", "8f", 0.0588, 0.3759, 0.8998], ["O", "8f", 0.1122, 0.4182, 0.2511], ["O", "8f", 0.1613, 0.197, 0.5386], ["O", "8f", 0.171, 0.102, 0.1115], ["O", "8f", 0.1721, 0.1047, 0.8063]], "relaxed_in": "r²SCAN+U (U = 1 eV on V)", "starting_structure": "a measured one from the Crystallography Open Database"}, "values": {"mean_charges_e": {"Na": 0.91, "V": 2.06, "H": 0.64, "B": 2.46, "P": 3.89, "O": -1.51}, "charges_of_unlike_sites_e": {"O1": -1.4, "O2": -1.62, "O3": -1.51, "O4": -1.52, "O5": -1.52}, "mean_basin_volumes_Å3": {"Na": 8.7, "V": 7.9, "H": 1.7, "B": 1.1, "P": 2.8, "O": 14.8}}, "ground_state": {"method": "r²SCAN+U", "program": "our DFT code", "energy_above_hull_meV_per_atom": 0, "magnetic_order": "antiferromagnetic"}, "run_times": {"this_property": ["Our DFT code, r²SCAN+U single point with Bader charges (36 atoms, 128 k-points, spin-polarised): 1.9 min on 16 vCPUs (AMD EPYC)."]}}